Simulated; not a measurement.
{"property": "how strain changes a hop's barrier", "host": "In0.5Ga0.5As ordered in (001) planes", "formula": "InGaAs2", "defect": "an interstitial Br", "symbol": "Br_i", "method": "Plane-wave PAW DFT, in a supercell of 256 sites with one k-point away from Γ, Gaussian smearing of 0.01 eV and no symmetry, at 0 K and without vibrations, dispersion or spin–orbit coupling. The starts are the lowest form and the highest saddle of the lowest path for long-range travel that a search with elastic bands had found in r²SCAN, without strain and with an older build. r²SCAN relaxed the atoms to 0.005 eV/Å without strain, and to 0.01 at each strain of the series. The saddle, to twice those forces, came from a minimum-mode search that tested its curvature and order once but not its ends, and was mostly followed by relaxations across that mode and our own Newton steps along it. HSE06 and PBEsol each moved the atoms again, without strain. Each method has its own lattice and elastic constants, and its cutoff's middle is 450 eV in r²SCAN, 390 eV in HSE06 and 390 eV in PBEsol. Each relaxed cell was searched for lower electronic states. A strained one starts from the unstrained structure and magnetic order, so another form may come lower under strain. Dipoles come from the stress less the perfect supercell's, averaged over the defect's own symmetry. Charged formation energies have Kumagai and Oba's correction, with r²SCAN's static permittivity and its slope in the strain. Their dipoles take the band edge's own slope, in place of the program's estimated offset. A barrier is a plain difference of energies.", "known_error": "This kind missed its check against measurements. The main methods missed five measured migration volumes, all small, by 93% of their mean size on average. Only one was in a host with a gap, germanium, where r²SCAN has the right sign but over twice the size. No saddle's anisotropy was checked. A migration volume can depend on the supercell's size, mostly in oxides and Ge. In r²SCAN a larger supercell changed 13 of 77 migration volumes by over 10% and 0.5 Å³, with a median of 19% among those. Ten of them were among the 32 in oxides, and two among the five in Ge.", "definitions": "Strain and stress are positive in tension. The conventional cell's a lies along x and its b in the plane of x and y, and tensors are listed as xx, yy, zz, yz, xz and xy. The elastic dipole is minus the formation energy's slope in the strain, with the atoms' chemical potentials fixed. The relaxation volume is that energy's slope in the pressure, where 1 Å³ is 6.24 meV/GPa. It's the crystal's change of volume at a fixed number of sites. An atom's listed neighbours are only its nearest, and may leave out bonds that are over about a tenth longer. This ordered cell's [1 0 0] is zinc blende's [1 1 0]. A charged defect's values depend on where its electrons go, and have the Fermi level tied to the valence band's top unless they name the conduction band. Where a strain splits either edge, dipoles and slopes take its mean. The barrier is the saddle's energy over the lowest form's, which needn't lie beside it, and leaves out the defect's formation. The migration dipole is the saddle's less the mean over the lowest form's orientations, and a positive migration volume means that pressure raises the barrier. Under biaxial strain the crystal is a film on the named plane with a free face, and under uniaxial stress a bar along the named direction with free sides, both by linear elasticity. Slopes are for the printed orientation under each equivalent plane or direction. The series takes at each sign the one that lowers the energy most, as if the defect could turn, and does so for the form and the saddle separately, so it gives the easiest copy of this hop, which needn't be enough for long-range travel. The barrier's slopes hold only while a strain splits the lowest form's orientations by less than kT.", "notes": ["Another form lay within 0.15 eV of the lowest, and could fall below it under strain.", "Another path's top lay within 0.15 eV of this saddle, and could come lower under strain.", "This charge needn't be the stable one at a given Fermi level.", "Without strain, one such path runs only within one plane, or any equivalent one, and the search found none as low that spreads further."], "host_crystal": {"space_group": "P-4m2", "a_b_c_Å": {"r²SCAN": [4.153, 4.153, 5.922], "HSE06": [4.16, 4.16, 5.926], "PBEsol": [4.144, 4.144, 5.903]}, "volume_per_atom_Å3": {"r²SCAN": 25.54, "HSE06": 25.64, "PBEsol": 25.35}, "bulk_modulus_GPa": {"r²SCAN": 64, "HSE06": 64, "PBEsol": 61}, "elastic_constants_in_r²SCAN_GPa": {"C11": 118, "C12": 25, "C13": 48, "C33": 99, "C44": 46, "C66": 24}, "band_gap_eV": {"r²SCAN": 0.3, "HSE06": 0.61}, "gap_under_pressure_meV_per_GPa": {"r²SCAN": 96.0, "HSE06": 103.9}}, "lowest_form": {"charge": 1, "net_spin_μB": 0, "structure_in_r²SCAN": {"point_group_within_0.04_Å": "m", "in_words": "One Br lies between the sites, with 1 As at 2.44 Å and 1 Ga at 2.46 Å. One As has 1 Ga at 2.43 Å, 1 Br at 2.44 Å and 2 In at 2.71 Å, and lies 1.14 Å from a site of As, which in the perfect crystal has 4 neighbours at a mean 2.55 Å. The host's other largest moves are Ga by 0.83 Å, In by 0.37 Å, In by 0.37 Å and As by 0.35 Å.", "nearest_atoms_Å": ["As 0.00 -1.21 0.17", "Br 0.00 1.21 -0.17", "Ga 0.00 -2.51 -1.88", "Ga 0.00 2.54 -2.23", "In 2.28 -0.43 1.42", "In -2.28 -0.43 1.42", "As 0.00 4.28 -0.46"]}, "Bader_charges_and_volumes_in_r²SCAN": "Br -0.48 e and 28.7 Å³; As -0.36 e and 27.2 Å³; the perfect host's As -0.80 e and 30.9 Å³; the perfect host's Ga +0.78 e and 17.3 Å³; the perfect host's In +0.83 e and 22.9 Å³", "elastic_dipole_eV": {"r²SCAN": [7.1, 18.1, 11.7, -7.4, 0.0, 0.0], "HSE06": [7.1, 17.8, 11.3, -7.4, 0.0, 0.0]}, "relaxation_volume_Å3": {"r²SCAN": 30.9, "HSE06": 30.3}, "relaxation_volume_with_the_Fermi_level_at_the_conduction_band_Å3": {"r²SCAN": 46.3, "HSE06": 46.9}}, "saddle": {"charge": 1, "net_spin_μB": 0, "structure_in_r²SCAN": {"point_group_within_0.04_Å": "1", "in_words": "One Br lies between the sites, with 1 As at 2.39 Å, 1 Ga at 2.51 Å and 1 In at 2.84 Å. One As has 1 Br at 2.39 Å, 1 Ga at 2.40 Å and 1 In at 2.60 Å, and lies 0.90 Å from a site of As, which in the perfect crystal has 4 neighbours at a mean 2.55 Å. The host's other largest moves are Ga by 0.78 Å, In by 0.47 Å, Ga by 0.38 Å and As by 0.38 Å.", "nearest_atoms_Å": ["As -1.01 -0.61 0.18", "Br 1.01 0.61 -0.18", "Ga -2.78 0.13 1.62", "Ga 2.40 0.07 1.84", "In -0.48 -2.32 -1.71", "In -0.45 2.44 -1.78", "As 4.16 0.04 0.14"]}, "Bader_charges_and_volumes_in_r²SCAN": "Br -0.48 e and 27.5 Å³; As -0.40 e and 30.3 Å³", "elastic_dipole_eV": {"r²SCAN": [21.2, 10.2, 10.7, 1.1, 2.4, 1.5], "HSE06": [20.5, 10.6, 10.6, 1.0, 2.2, 1.6]}, "relaxation_volume_Å3": {"r²SCAN": 35.4, "HSE06": 35.0}, "relaxation_volume_with_the_Fermi_level_at_the_conduction_band_Å3": {"r²SCAN": 50.7, "HSE06": 51.6}}, "hop": {"largest_moves_between_its_ends": "As by (-0.9, 0.7, -1.2) Å and Br by (0.6, -0.6, 1.0) Å", "barrier_eV": {"r²SCAN": 1.21, "HSE06": 1.22, "PBEsol": 1.14}, "migration_dipole_eV": {"r²SCAN": [8.6, -2.4, -1.0, 1.1, 2.4, 1.5], "HSE06": [8.1, -1.9, -0.7, 1.0, 2.2, 1.6], "PBEsol": [8.4, -4.4, -2.1, 1.8, 3.6, 0.4]}, "migration_volume_Å3": {"r²SCAN": 4.5, "HSE06": 4.7, "PBEsol": 1.8}, "slopes_of_the_barrier": {"meV_per_%_of_biaxial_strain": {"(0 0 1)": {"r²SCAN": -71, "HSE06": -69, "PBEsol": -61}}, "meV_per_%_of_strain_under_uniaxial_stress": {"[1 0 0]": {"r²SCAN": -91, "HSE06": -85, "PBEsol": -98}, "[0 1 0]": {"r²SCAN": 21, "HSE06": 17, "PBEsol": 42}}}, "classical_rates_with_an_assumed_prefactor_of_1e13_per_s": {"at_400_°C": {"log10_of_hops_per_s": {"r²SCAN": 3.9, "HSE06": 3.8, "PBEsol": 4.5}, "factor_at_1_GPa_of_pressure": {"r²SCAN": 0.62, "HSE06": 0.6, "PBEsol": 0.82}, "range_of_the_methods_in_decades": 0.6}}}, "agreement_of_the_methods": "Each of the defect's volumes and slopes has 2 to 3 methods. Of the 8 that aren't close to zero, they agree on every sign, and their range is a median 7% of the largest size.", "series_in_r²SCAN": {"hydrostatic_pressure": {"volume_change_%": [-1.5, 0.0, 1.5], "pressure_GPa": [1.0, 0.0, -0.92], "lowest_form": {"mean_distance_from_Br_to_its_1_nearest_As_Å": [2.431, 2.435, 2.438]}, "saddle": {"mean_distance_from_Br_to_its_1_nearest_As_Å": [2.389, 2.388, 2.39]}, "barrier_eV": [1.24, 1.214, 1.186]}, "biaxial_strain_on_(0 0 1)": {"strain_%": [-2.0, -1.0, 0.0, 1.0, 2.0], "stress_GPa": [-2.09, -1.0, 0.0, 0.94, 1.8], "volume_change_per_unit_strain": 1.04, "lowest_form": {"mean_distance_from_Br_to_its_1_nearest_As_Å": [2.442, 2.438, 2.435, 2.434, 2.434]}, "saddle": {"mean_distance_from_Br_to_its_1_nearest_As_Å": [2.386, 2.387, 2.388, 2.391, 2.39]}, "barrier_eV": [1.356, 1.285, 1.214, 1.144, 1.073]}, "uniaxial_stress_along_[1 0 0]_unless_another_is_named": {"strain_%": [-1.0, 0.0, 1.0], "stress_GPa": [-0.98, 0.0, 0.93], "volume_change_per_unit_strain": 0.51, "lowest_form": {"direction": ["[1 0 0]", null, "[0 1 0]"], "mean_distance_from_Br_to_its_1_nearest_As_Å": [2.436, 2.435, 2.435]}, "saddle": {"direction": ["[0 1 0]", null, "[1 0 0]"], "mean_distance_from_Br_to_its_1_nearest_As_Å": [2.395, 2.388, 2.398]}, "barrier_eV": [1.245, 1.214, 1.18]}}, "run_times": ["r²SCAN relaxation and search for lower states of the perfect supercell, in the DFT code (256 atoms): 312 s on 32 vCPUs (AMD EPYC).", "r²SCAN relaxation and search for lower states, in the DFT code (257 atoms): 1,138 s on 32 vCPUs (Intel Xeon).", "r²SCAN relaxations and searches for lower states under strain of the perfect supercell, in the DFT code, 4 runs (256 atoms): 576 to 941 s each on 32 vCPUs (AMD EPYC).", "r²SCAN relaxations and searches for lower states under strain, in the DFT code (257 atoms): 8,894 s on 32 vCPUs (Intel Xeon).", "r²SCAN saddle search and search for lower states, in the DFT code (257 atoms): 3,974 s on 32 vCPUs (AMD EPYC 9755).", "r²SCAN saddle searches and searches for lower states under strain, in the DFT code (257 atoms): 4,913 s on 32 vCPUs (Intel Xeon).", "HSE06 relaxation and search for lower states of the perfect supercell, in the DFT code (256 atoms): 104 s on one H200.", "HSE06 relaxation and search for lower states, in the DFT code (257 atoms): 113 s on one H100.", "HSE06 saddle search and search for lower states, in the DFT code (257 atoms): 107 s on one H100.", "PBEsol relaxation and search for lower states of the perfect supercell, in the DFT code (256 atoms): 207 s on 32 vCPUs (AMD EPYC).", "PBEsol relaxation and search for lower states, in the DFT code (257 atoms): 393 s on 32 vCPUs (AMD EPYC 9755).", "PBEsol saddle search and search for lower states, in the DFT code (257 atoms): 3,535 s on 32 vCPUs (Intel Xeon)."]}